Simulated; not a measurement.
{"subject": "a clean grain boundary", "material": "Ir (fcc)", "boundary": "Σ3 (552)/(112)[1-10] asymmetric tilt boundary", "method": "Plane-wave PAW DFT in our DFT code, at 0 K, without vibrations or spin–orbit coupling. The cell is a periodic bicrystal of 129 atoms, with two equivalent boundaries about 17 Å apart. r²SCAN relaxed its atoms (to 0.01 eV/Å, from a shaken start in place of the program's test for saddles) and its third vector, with the other two held at r²SCAN's bulk lattice. The boundary's energy is the bicrystal's excess over the perfect crystal, on the same k-points in the plane. The work of separation is the energy to part one boundary into two faces in the same repeat, so it has no plastic work and no larger reconstruction. The faces are as the cut leaves them, and may keep part of the boundary. r²SCAN relaxed the faces on a coarser mesh, and their energy is on the bicrystal's. The values in PBEsol and RPBE are single points on r²SCAN's structures, scaled evenly to each method's own bulk volume. The bicrystal's mesh has 64 k-points, a Gaussian smearing of 0.15 eV is extrapolated to none, and the smooth cutoff's middle is 570 eV in r²SCAN, 450 eV in PBEsol and 450 eV in RPBE. The search for lower electronic states was on for these energies.", "search": "Potentials only proposed the structures. 1,080 trials, many with annealing, varied the grains' slide and the boundary's number of atoms, in repeats of up to 2 coincidence cells. Most ran on the learned potential NEP89, and the learned potential PET-MAD ranked the best. The first two searches, which were independent, ended on the same energy. r²SCAN relaxed 3 candidates, and this is the lowest that ended soundly, or the simplest within 0.003 J/m² plus 0.7% of it. The cut is the weakest that the potential found among 83 flat and wavy ones, with the two weakest compared in r²SCAN.", "lab_check": "This sort missed its lab check, of clean boundaries in metals. The median of three of our higher-energy boundaries stood for a polycrystal. The energies were measured hot, and ours are at 0 K. Works of separation are unchecked.", "our_tests": "These are of samples from all our crystals. Of 62 boundaries searched again, about three times as long and from other seeds, 4 fell by 3 to 5% in energy and no other by over 1%. In 30, grains 1.7 times as thick changed the energy by 1.3% on average (at most 6.5%), and the excess volume by 0.03 Å (10% of its mean). Relaxing 13 again, with no symmetry and the program's own tolerances and test for saddles, left 12 within 0.5%, while one grain of the other transformed. On six, VASP's r²SCAN was within 3% of our DFT code's in the work of separation, and in the energy within 4%, or 0.003 J/m² for a twin of 0.02.", "geometry": {"disorientation_deg": 60, "lower_grain's_directions": {"x": "[1-10]", "y": "[11-5]"}, "r²SCAN_lattice_constants_A": [3.845, 3.845, 3.845], "in_series": ["the misorientation of the (111) twin, on other planes through [1-10], at 19.5° (the plane's inclination to (111))"]}, "boundary_energy_J_m2": {"r²SCAN": 0.776, "PBEsol": 0.812, "RPBE": 0.696}, "work_of_separation_J_m2": {"r²SCAN": 5.17, "PBEsol": 5.52, "RPBE": 4.25}, "agreement": "The methods agree on the sign of the boundary's energy, and span 15% of r²SCAN's value. The methods agree on the sign of the work of separation, and span 25% of r²SCAN's value.", "r²SCAN_plain_faces": {"about": "r²SCAN relaxed the perfect crystal's slab, 14 Å thick or more and in its smallest repeat, at the flat cut on this plane that the potential found weakest. Where the grains' planes differ, it's the mean of their two slabs. The work to those faces is the work of that cleaving less the boundary's energy.", "work_of_cleaving_the_perfect_crystal_J_m2": 5.92, "work_of_separation_to_those_faces_J_m2": 5.14}, "r²SCAN_form": {"about": "A bond joins atoms within 3.28 Å. An atom is disturbed if its nearest shells, of twelve or more atoms, lie, as a root mean square, over a tenth of the shortest bond from their places in either grain. A hole's radius is the distance from its middle to the nearest nucleus. Counts are for one boundary.", "excess_volume_A3_per_A2": 0.16, "repeat_in_coincidence_cells": 1, "repeat's_area_A2": 54.3, "the_boundary's_plane_is": "no mirror or glide plane", "disturbed_atoms_per_nm2": 23.9, "net_bonds_missing_per_nm2": 7.4, "bonds_cut_in_separation_per_nm2": 47.9, "shortest_distances_A": {"bicrystal": {"Ir–Ir": 2.61}, "bulk": {"Ir–Ir": 2.72}}, "roomiest_hole's_radius_A": {"bicrystal": 2.08, "bulk": 1.92}}, "r²SCAN_sites": {"about": "The 12 most disturbed of the boundary's unlike sites, and then the bulk's.", "columns": ["element", "height_over_the_boundary_A", "in_each_repeat", "bonds", "shortest_bond_A", "mean_bond_A", "voronoi_volume_A3", "bader_charge_e"], "rows": [["Ir", 0.99, 1, 11, 2.67, 2.8, 16.4, 0.0], ["Ir", 1.33, 1, 12, 2.68, 2.72, 14.2, -0.03], ["Ir", 2.12, 1, 12, 2.66, 2.71, 14.1, -0.04], ["Ir", 0.54, 1, 12, 2.69, 2.72, 14.2, -0.02], ["Ir", -0.26, 1, 12, 2.69, 2.72, 14.2, -0.03], ["Ir", -1.05, 1, 12, 2.69, 2.72, 14.2, -0.02], ["Ir", -2.58, 1, 11, 2.63, 2.69, 14.6, -0.04], ["Ir", -1.83, 1, 12, 2.68, 2.72, 14.2, -0.04], ["Ir", -1.33, 1, 11, 2.66, 2.77, 16.3, -0.01], ["Ir", 2.91, 1, 11, 2.61, 2.69, 14.5, -0.01], ["Ir", 0.36, 1, 11, 2.61, 2.71, 14.7, 0.0], ["Ir", -0.33, 1, 10, 2.63, 2.69, 15.8, 0.03], ["Ir", "bulk", null, 12, 2.72, 2.72, 14.2, 0.0]]}, "r²SCAN_other_forms": [{"repeat_in_coincidence_cells": 1, "boundary_energy_J_m2": 0.811, "excess_volume_A3_per_A2": 0.19}, {"repeat_in_coincidence_cells": 1, "boundary_energy_J_m2": 0.863, "excess_volume_A3_per_A2": 0.04}], "r²SCAN_structure": {"about": "The relaxed bicrystal, in Cartesian Å. One boundary lies at z = 17.03, and the other at about 1.", "cell": [[2.719, 0.0, 0.0], [0.0, 19.979, 0.0], [-1.357, -9.967, 34.058]], "atoms": ["Ir 0.68 3.96 0.21", "Ir 2.04 12.66 0.66", "Ir 2.04 19.41 0.71", "Ir 0.68 6.63 0.84", "Ir 0.68 14.87 1.46", "Ir 0.68 1.64 1.53", "Ir 2.04 8.88 1.66", "Ir 2.04 17.07 2.25", "Ir 0.68 11.10 2.47", "Ir 2.04 5.09 2.53", "Ir 0.68 -0.70 3.03", "Ir 2.04 13.33 3.27", "Ir 0.68 7.36 3.44", "Ir 2.04 1.53 3.78", "Ir 0.68 15.55 4.06", "Ir 2.04 9.59 4.26", "Ir 0.68 3.72 4.47", "Ir 2.04 17.76 4.85", "Ir 0.68 11.83 5.08", "Ir 2.04 5.92 5.25", "Ir 0.68 0.00 5.61", "Ir 2.04 14.06 5.88", "Ir 0.68 8.15 6.10", "Ir 2.04 2.23 6.35", "Ir 0.68 16.27 6.66", "Ir 2.04 10.37 6.90", "Ir 0.68 4.44 7.11", "Ir 2.04 -1.48 7.43", "Ir 0.68 12.58 7.70", "Ir 2.04 6.66 7.89", "Ir 0.68 0.74 8.20", "Ir 2.04 14.80 8.51", "Ir 0.68 8.88 8.71", "Ir 2.04 2.96 8.96", "Ir 0.68 17.02 9.27", "Ir 2.04 11.10 9.52", "Ir 0.68 5.17 9.72", "Ir 2.04 -0.74 10.03", "Ir 0.68 13.32 10.34", "Ir 2.04 7.40 10.53", "Ir 0.68 1.48 10.80", "Ir 2.04 15.54 11.12", "Ir 0.68 9.61 11.33", "Ir 2.04 3.71 11.57", "Ir 0.68 -2.23 11.88", "Ir 2.04 11.83 12.13", "Ir 0.68 5.92 12.35", "Ir 2.04 0.00 12.62", "Ir 0.68 14.06 12.98", "Ir 2.04 8.14 13.15", "Ir 0.68 2.22 13.38", "Ir 2.04 -3.72 13.76", "Ir 0.68 10.39 13.97", "Ir 2.04 4.43 14.17", "Ir 0.68 -1.53 14.45", "Ir 2.04 12.62 14.79", "Ir 0.68 6.65 14.96", "Ir 2.04 0.70 15.20", "Ir 0.68 14.89 15.70", "Ir 2.04 8.88 15.76", "Ir 0.68 2.91 15.98", "Ir 0.68 11.10 16.57", "Ir 2.04 -1.64 16.70", "Ir 2.04 5.10 16.77", "Ir -0.68 13.35 17.39", "Ir 0.68 0.57 17.52", "Ir 0.68 7.32 17.57", "Ir -0.68 -3.96 18.02", "Ir -0.68 2.78 18.31", "Ir -0.68 9.52 18.36", "Ir 0.68 -1.74 19.00", "Ir 0.68 5.02 19.11", "Ir 0.68 11.74 19.15", "Ir -0.68 0.54 19.84", "Ir -0.68 7.25 19.91", "Ir -0.68 13.91 19.94", "Ir 0.68 -3.88 20.53", "Ir 0.68 2.78 20.64", "Ir 0.68 9.46 20.70", "Ir -0.68 -1.66 21.39", "Ir -0.68 5.01 21.44", "Ir -0.68 11.67 21.49", "Ir 0.68 0.56 22.20", "Ir 0.68 7.23 22.24", "Ir 0.68 -6.08 22.25", "Ir -0.68 -3.87 22.94", "Ir -0.68 2.78 23.00", "Ir -0.68 9.45 23.04", "Ir 0.68 -1.66 23.75", "Ir 0.68 5.01 23.79", "Ir 0.68 11.67 23.83", "Ir -0.68 0.56 24.55", "Ir -0.68 7.23 24.59", "Ir -0.68 -6.09 24.59", "Ir 0.68 -3.88 25.32", "Ir 0.68 2.78 25.35", "Ir 0.68 9.45 25.39", "Ir -0.68 -1.66 26.10", "Ir -0.68 5.01 26.14", "Ir -0.68 11.67 26.19", "Ir 0.68 0.56 26.90", "Ir 0.68 7.23 26.94", "Ir 0.68 -6.09 26.97", "Ir -0.68 2.79 27.69", "Ir -0.68 -3.87 27.69", "Ir -0.68 9.45 27.73", "Ir 0.68 -1.65 28.46", "Ir 0.68 5.00 28.49", "Ir 0.68 -8.31 28.54", "Ir -0.68 0.56 29.25", "Ir -0.68 7.23 29.29", "Ir -0.68 -6.10 29.34", "Ir 0.68 -3.88 30.04", "Ir 0.68 2.78 30.05", "Ir 0.68 9.45 30.09", "Ir -0.68 -1.66 30.80", "Ir -0.68 5.01 30.85", "Ir -0.68 -8.31 30.90", "Ir 0.68 0.55 31.59", "Ir 0.68 7.23 31.65", "Ir 0.68 -6.09 31.76", "Ir -0.68 -3.90 32.35", "Ir -0.68 2.76 32.38", "Ir -0.68 9.48 32.44", "Ir 0.68 -1.73 33.14", "Ir 0.68 4.99 33.18", "Ir 0.68 -8.23 33.29", "Ir -0.68 0.49 33.93", "Ir -0.68 7.23 33.98"]}, "run_times": ["search for the boundary's low forms, on the learned potential NEP89 (in LAMMPS) and the learned potential PET-MAD, 2 runs: 460 to 516 s each on 16 vCPUs (AMD EPYC, Intel Xeon).", "r²SCAN relaxation of the bulk, in our DFT code (1 atoms): 14 s on 16 vCPUs (AMD EPYC).", "r²SCAN relaxation of one form of the boundary, with single points of it and of the perfect crystal, in our DFT code, 3 runs (126 to 129 atoms): 724 to 1,540 s each on 16 vCPUs (AMD EPYC, Intel Xeon).", "r²SCAN single points of the bicrystal and the perfect crystal, in our DFT code, 3 runs (65 to 126 atoms): 211 to 249 s each on one H100.", "search for the weakest cut, on the learned potential PET-MAD (129 atoms): 183 s on 16 vCPUs (AMD EPYC).", "r²SCAN relaxation and single point of the cleaved cell, in our DFT code, 2 runs (129 atoms): 2,457 to 2,587 s each on 32 vCPUs (AMD EPYC, Intel Xeon).", "PBEsol relaxation of the bulk, in our DFT code (1 atoms): 16 s on 16 vCPUs (AMD EPYC).", "PBEsol single points of the bicrystal and the perfect crystal, in our DFT code (129 atoms): 101 s on one H100.", "PBEsol single point of the cleaved cell, in our DFT code (129 atoms): 601 s on 32 vCPUs (AMD EPYC).", "RPBE relaxation of the bulk, in our DFT code (1 atoms): 12 s on 16 vCPUs (AMD EPYC).", "RPBE single points of the bicrystal and the perfect crystal, in our DFT code (65 atoms): 93 s on one H100.", "RPBE single point of the cleaved cell, in our DFT code (129 atoms): 579 s on 32 vCPUs (AMD EPYC).", "search for the perfect crystal's weakest flat cut, on the learned potential PET-MAD (54 atoms): 44 s on 8 vCPUs (AMD EPYC).", "r²SCAN relaxation and single point of the cleaved cell, in our DFT code (54 atoms): 49 s on one H100.", "r²SCAN relaxation and single point of the cleaved cell, in our DFT code (18 atoms): 452 s on 8 vCPUs (AMD EPYC)."]}